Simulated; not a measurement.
{"formula": "Mg3Cu5", "space_group": "Cmmm", "property": "optical response and colour of a metal", "method": {"name": "r²SCAN", "program": "dft", "known_error": "In our tests on 21 metals, its reflectance near 633 nm missed the measured one by 4 percentage points in the median, but by 19 to 28 in copper, TiN and AuAl₂, and in an earlier test by 38 in VN."}, "notes": ["The spectrum is that of independent particles, without local fields or spin–orbit coupling. The free electrons' damping isn't calculated, but taken as 0.1 eV. The transitions between bands are smeared by 0.1 eV, and their lifetimes, which would smooth peaks and dips, are left out.", "A reflectance is a flat surface's at normal incidence, and the colour is that of its mirror reflection in daylight. They and ε are means over polarisations. The film is free-standing and has that mean ε, and the sunlight is AM1.5G. The sphere is far smaller than the wavelength, and a value for a range is a mean over photon energy. The dip is the lowest clear local minimum from 390 to 750 nm, and its place is only rough.", "r²SCAN puts the filled d bands of Cu too high, so any transitions from them begin too low, in a true metal by some tenths of an eV.", "The lowest plasmon is taken as the first energy at which ε₁ rises through zero with an ε₂ under 2, or under 5 if that zero is sharp. The strongest peak of energy loss can lie far higher. Over 8 eV ε₁ often grazes zero, so the plasmon can be many eV wide, and another zero could have counted. Its energy hasn't been tested against measurement."], "structure": {"cell": {"a": 6.908, "b": 8.045, "c": 4.037}, "sites": [["Mg", "2a", 0, 0, 0], ["Mg", "4j", 0, 0.2665, 0.5], ["Cu", "2b", 0.5, 0, 0], ["Cu", "4e", 0.25, 0.25, 0], ["Cu", "4h", 0.246, 0, 0.5]], "relaxed_in": "r²SCAN", "starting_structure": "a calculated one from the Alexandria database"}, "values": {"unscreened_plasma_energy_of_free_electrons_eV": 8.19, "least_unscreened_plasma_energy_over_polarisations_eV": 7.97, "polarisation_of_plasmon_and_onset": "none, as they are those of the mean ε", "lowest_plasmon_eV": 11.27, "interband_onset_eV": null, "reflectance_percent": {"450 nm": 71, "550 nm": 62, "633 nm": 69, "650 nm": 74}, "permittivity_at_633_nm": {"ε1": -9.5, "ε2": 8.2}, "dip_in_reflectance": {"wavelength_nm": 580, "reflectance_percent": 60}, "interband_ε2": {"0.5 eV": 66, "0.75 eV": 21, "1 eV": 8.2, "1.25 eV": 4.6, "1.5 eV": 4.2, "2 eV": 8.2, "3 eV": 6.6, "5 eV": 3.7}, "plasmonic_quality_−ε1/ε2_at_633_nm": 1.2, "colour_CIELAB": {"L*": 84, "a*": 3, "b*": -5, "C*": 6}, "sunlight_absorbed_by_an_opaque_piece_percent": 19, "daylight_through_a_10_nm_film_percent": 30, "width_of_hyperbolic_range_eV": 0.0, "absorption_of_a_small_sphere_in_water_um2_per_um3": {"400 to 700 nm": 19, "700 to 1350 nm": 1.5}, "mean_interband_ε2_from_800_to_2500_nm": 15}, "ground_state": {"method": "r²SCAN", "program": "dft", "energy_above_hull_meV_per_atom": 116, "magnetic_order": "none"}, "notes_on_the_results": {"notes": ["The free electrons' plasma energy is 8.19 eV (8.0 along a, 8.3 along b and 8.3 along c). With the transitions between bands, the lowest plasmon lies at 11.27 eV, where the mean ε₁ rises through zero and ε₂, with the free electrons' part, is 1.1.", "Up to 8 eV, the mean ε₂ of the transitions between bands has a local peak of 14 at 2.3 eV. It is already over 1 at 0.3 eV, the lowest energy that is looked at, so no onset is given. A clear window, in which it stays under 1 just above the plasmon, is looked for only where the plasmon lies under 5 eV.", "At 633 nm, by axis, ε is −7.7 + 9.7i along a, −10 + 7.5i along b and −11 + 7.5i along c. Depending on the polarisation, it reflects 63% along a, 72% along b and 73% along c, a contrast of 10 points.", "Between 0.5 and 5 eV, a small sphere of it in water absorbs with its most prominent peak at 2.04 eV, where its cross-section for each volume is 18 μm² per μm³ and ε is −8.3 + 9.0i for the polarisation that absorbs most. By 5 eV that cross-section has risen further, to 141. The sphere's plasmon needs ε₁ near −3.5 and a small ε₂."]}, "run_times": {"this_property": ["r²SCAN single point with independent-particle optics (8 atoms, 512 k-points, 101 bands, k·p interpolation between the k-points): 2.2 min on 4 vCPUs (Intel Xeon)."]}}